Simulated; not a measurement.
{"formula": "CuC6N2H4SCl", "space_group": "Ima2", "property": "infrared spectrum", "method": {"name": "r²SCAN+rVV10, from the harmonic vibrations at Γ and the Born charges, with the response to a field in r²SCAN", "program": "dft", "known_error": "In our tests of r²SCAN on 200 measured infrared and Raman lines of 41 crystals, half of the frequencies were within 1.6% and nine in ten within 7%, soft ones worst, but no intensity was compared with a measurement."}, "notes": ["By symmetry, the optical modes are 21A2, seen in Raman spectra alone; and 21A1 + 22B1 + 23B2, seen in both Raman and infrared spectra.", "Only a few kinds of bond are examined in naming a mode's motion, so it may also stretch others.", "The lines are at their harmonic, transverse frequencies. Stability away from Γ wasn't calculated. Intensities are areas, averaged over directions and for a mole of the formula as it's written. A relative one has the largest as 100, and is null where symmetry forbids the line. Brackets give the direction of the field that is absorbed. Only the main shares of the kinetic energy are given.", "Harmonic stretches of bonds to H lie several per cent above the real ones.", "The remaining notes are on the crystal's structure and ground state.", "r²SCAN binds monovalent Cu in halides too weakly against divalent Cu and the metal, by 0.3 to 0.5 eV for each Cu atom in our tests against measurement. So it makes the real CuCl, CuBr and CuI unstable, and halides with less Cu too stable.", "r²SCAN+rVV10 puts Cu's and Ag's filled d levels too high, so such a compound's gap is typically 0.6 to 1.1 eV too narrow, and can close."], "caution": "Some of these results are doubtful; see the notes after them.", "values": {"infrared_active_lines": 66, "strongest_line_cm-1": 1349, "its_intensity_km_per_mol": 167, "total_intensity_km_per_mol": 1040, "highest_polar_longitudinal_frequency_cm-1": 3203, "lines": [{"frequency_cm-1": 32, "symmetry": "B1 (∥ a)", "relative_intensity": 0, "raman_active": true, "kinetic_energy": "Cu 54%, Cl 18%, C 17%"}, {"frequency_cm-1": 46, "symmetry": "B2 (∥ b)", "relative_intensity": 1, "raman_active": true, "kinetic_energy": "C 40%, Cl 39%"}, {"frequency_cm-1": 47, "symmetry": "A2", "relative_intensity": null, "raman_active": true, "kinetic_energy": "Cu 42%, C 33%, Cl 17%"}, {"frequency_cm-1": 62, "symmetry": "B1 (∥ a)", "relative_intensity": 6, "raman_active": true, "kinetic_energy": "C 36%, Cl 23%", "motion": "turns C₆H₄N₂S groups"}, {"frequency_cm-1": 78, "symmetry": "A1 (∥ c)", "relative_intensity": 0, "raman_active": true, "kinetic_energy": "C 40%, S 38%, N 21%", "motion": "shifts C₆H₄N₂S groups"}, {"frequency_cm-1": 81, "symmetry": "B2 (∥ b)", "relative_intensity": 0, "raman_active": true, "kinetic_energy": "C 46%, S 18%", "motion": "turns C₆H₄N₂S groups"}, {"frequency_cm-1": 91, "symmetry": "B1 (∥ a)", "relative_intensity": 0, "raman_active": true, "kinetic_energy": "Cl 40%, C 27%, Cu 23%"}, {"frequency_cm-1": 94, "symmetry": "B2 (∥ b)", "relative_intensity": 5, "raman_active": true, "kinetic_energy": "Cu 44%, S 35%"}, {"frequency_cm-1": 102, "symmetry": "A1 (∥ c)", "relative_intensity": 0, "raman_active": true, "kinetic_energy": "C 62%, S 22%", "motion": "turns C₆H₄N₂S groups"}, {"frequency_cm-1": 107, "symmetry": "B1 (∥ a)", "relative_intensity": 14, "raman_active": true, "kinetic_energy": "C 51%, Cl 21%", "motion": "turns C₆H₄N₂S groups"}, {"frequency_cm-1": 108, "symmetry": "B2 (∥ b)", "relative_intensity": 2, "raman_active": true, "kinetic_energy": "Cl 52%, C 21%"}, {"frequency_cm-1": 126, "symmetry": "A2", "relative_intensity": null, "raman_active": true, "kinetic_energy": "C 44%, Cu 29%", "motion": "turns C₆H₄N₂S groups"}, {"frequency_cm-1": 130, "symmetry": "A1 (∥ c)", "relative_intensity": 0, "raman_active": true, "kinetic_energy": "Cu 50%, S 19%, C 18%"}, {"frequency_cm-1": 162, "symmetry": "A2", "relative_intensity": null, "raman_active": true, "kinetic_energy": "C 60%, N 26%", "motion": "turns C₆H₄N₂S groups"}, {"frequency_cm-1": 175, "symmetry": "B1 (∥ a)", "relative_intensity": 22, "raman_active": true, "kinetic_energy": "Cl 76%, Cu 17%"}, {"frequency_cm-1": 184, "symmetry": "B2 (∥ b)", "relative_intensity": 43, "raman_active": true, "kinetic_energy": "Cl 77%, Cu 16%"}, {"frequency_cm-1": 189, "symmetry": "A2", "relative_intensity": null, "raman_active": true, "kinetic_energy": "Cl 69%, Cu 27%"}, {"frequency_cm-1": 193, "symmetry": "A1 (∥ c)", "relative_intensity": 31, "raman_active": true, "kinetic_energy": "Cl 78%, Cu 18%"}, {"frequency_cm-1": 209, "symmetry": "A2", "relative_intensity": null, "raman_active": true, "kinetic_energy": "S 42%, C 30%, N 18%", "motion": "shifts C₆H₄N₂S groups"}, {"frequency_cm-1": 211, "symmetry": "B2 (∥ b)", "relative_intensity": 0, "raman_active": true, "kinetic_energy": "Cu 42%, C 29%, S 21%"}, {"frequency_cm-1": 215, "symmetry": "A1 (∥ c)", "relative_intensity": 3, "raman_active": true, "kinetic_energy": "C 62%, S 21%", "motion": "bends C₆H₄N₂S groups"}, {"frequency_cm-1": 218, "symmetry": "B2 (∥ b)", "relative_intensity": 6, "raman_active": true, "kinetic_energy": "Cu 42%, C 39%"}, {"frequency_cm-1": 245, "symmetry": "B1 (∥ a)", "relative_intensity": 22, "raman_active": true, "kinetic_energy": "Cu 52%, S 18%"}, {"frequency_cm-1": 300, "symmetry": "A2", "relative_intensity": null, "raman_active": true, "kinetic_energy": "N 57%, C 32%", "motion": "bends C₆H₄N₂S groups"}, {"frequency_cm-1": 313, "symmetry": "B1 (∥ a)", "relative_intensity": 2, "raman_active": true, "kinetic_energy": "N 61%, C 20%", "motion": "bends C₆H₄N₂S groups"}, {"frequency_cm-1": 406, "symmetry": "B2 (∥ b)", "relative_intensity": 13, "raman_active": true, "kinetic_energy": "C 51%, H 26%, N 17%", "motion": "bends C₆H₄N₂S groups"}, {"frequency_cm-1": 420, "symmetry": "B1 (∥ a)", "relative_intensity": 0, "raman_active": true, "kinetic_energy": "C 57%, S 16%", "motion": "bends C₆H₄N₂S groups"}, {"frequency_cm-1": 423, "symmetry": "A2", "relative_intensity": null, "raman_active": true, "kinetic_energy": "C 58%, N 16%, S 15%", "motion": "bends C₆H₄N₂S groups"}, {"frequency_cm-1": 446, "symmetry": "A1 (∥ c)", "relative_intensity": 0, "raman_active": true, "kinetic_energy": "C 44%, N 36%", "motion": "bends C₆H₄N₂S groups"}, {"frequency_cm-1": 496, "symmetry": "B2 (∥ b)", "relative_intensity": 0, "raman_active": true, "kinetic_energy": "C 52%, S 40%", "motion": "bends C₆H₄N₂S groups"}, {"frequency_cm-1": 505, "symmetry": "A1 (∥ c)", "relative_intensity": 0, "raman_active": true, "kinetic_energy": "C 53%, S 39%", "motion": "bends C₆H₄N₂S groups"}, {"frequency_cm-1": 506, "symmetry": "B2 (∥ b)", "relative_intensity": 3, "raman_active": true, "kinetic_energy": "N 53%, C 29%", "motion": "bends C₆H₄N₂S groups"}, {"frequency_cm-1": 528, "symmetry": "A1 (∥ c)", "relative_intensity": 0, "raman_active": true, "kinetic_energy": "C 52%, N 32%", "motion": "bends C₆H₄N₂S groups"}, {"frequency_cm-1": 558, "symmetry": "B1 (∥ a)", "relative_intensity": 0, "raman_active": true, "kinetic_energy": "C 66%, H 21%", "motion": "bends C₆H₄N₂S groups"}, {"frequency_cm-1": 560, "symmetry": "A2", "relative_intensity": null, "raman_active": true, "kinetic_energy": "C 68%, H 20%", "motion": "bends C₆H₄N₂S groups"}, {"frequency_cm-1": 614, "symmetry": "B1 (∥ a)", "relative_intensity": 11, "raman_active": true, "kinetic_energy": "C 71%, N 18%", "motion": "bends C₆H₄N₂S groups"}, {"frequency_cm-1": 618, "symmetry": "A2", "relative_intensity": null, "raman_active": true, "kinetic_energy": "C 72%, N 17%", "motion": "bends C₆H₄N₂S groups"}, {"frequency_cm-1": 666, "symmetry": "B2 (∥ b)", "relative_intensity": 0, "raman_active": true, "kinetic_energy": "C 62%, S 22%", "motion": "bends C₆H₄N₂S groups"}, {"frequency_cm-1": 678, "symmetry": "A1 (∥ c)", "relative_intensity": 1, "raman_active": true, "kinetic_energy": "C 62%, S 22%", "motion": "bends C₆H₄N₂S groups"}, {"frequency_cm-1": 747, "symmetry": "B2 (∥ b)", "relative_intensity": 88, "raman_active": true, "kinetic_energy": "H 69%, C 30%", "motion": "bends C₆H₄N₂S groups"}, {"frequency_cm-1": 764, "symmetry": "B1 (∥ a)", "relative_intensity": 1, "raman_active": true, "kinetic_energy": "C 66%, H 30%", "motion": "bends C₆H₄N₂S groups"}, {"frequency_cm-1": 779, "symmetry": "A1 (∥ c)", "relative_intensity": 30, "raman_active": true, "kinetic_energy": "H 79%, C 20%", "motion": "bends C₆H₄N₂S groups"}, {"frequency_cm-1": 785, "symmetry": "A2", "relative_intensity": null, "raman_active": true, "kinetic_energy": "C 88%", "motion": "bends C₆H₄N₂S groups"}, {"frequency_cm-1": 835, "symmetry": "B2 (∥ b)", "relative_intensity": 0, "raman_active": true, "kinetic_energy": "N 91%", "motion": "stretches N–S symmetrically"}, {"frequency_cm-1": 838, "symmetry": "B1 (∥ a)", "relative_intensity": 0, "raman_active": true, "kinetic_energy": "N 32%, H 30%, C 29%", "motion": "bends C₆H₄N₂S groups"}, {"frequency_cm-1": 849, "symmetry": "B1 (∥ a)", "relative_intensity": 1, "raman_active": true, "kinetic_energy": "N 38%, C 28%, H 23%"}, {"frequency_cm-1": 862, "symmetry": "A1 (∥ c)", "relative_intensity": 0, "raman_active": true, "kinetic_energy": "N 91%", "motion": "stretches N–S symmetrically"}, {"frequency_cm-1": 863, "symmetry": "A2", "relative_intensity": null, "raman_active": true, "kinetic_energy": "N 65%, S 16%", "motion": "stretches N–S antisymmetrically"}, {"frequency_cm-1": 873, "symmetry": "B2 (∥ b)", "relative_intensity": 4, "raman_active": true, "kinetic_energy": "N 46%, C 37%", "motion": "stretches C–C symmetrically"}, {"frequency_cm-1": 875, "symmetry": "A1 (∥ c)", "relative_intensity": 10, "raman_active": true, "kinetic_energy": "N 46%, C 36%", "motion": "stretches C–C symmetrically"}, {"frequency_cm-1": 901, "symmetry": "A2", "relative_intensity": null, "raman_active": true, "kinetic_energy": "H 65%, C 26%", "motion": "bends C₆H₄N₂S groups"}, {"frequency_cm-1": 924, "symmetry": "B1 (∥ a)", "relative_intensity": 51, "raman_active": true, "kinetic_energy": "C 59%, N 31%", "motion": "bends C₆H₄N₂S groups"}, {"frequency_cm-1": 929, "symmetry": "A2", "relative_intensity": null, "raman_active": true, "kinetic_energy": "C 60%, N 29%", "motion": "bends C₆H₄N₂S groups"}, {"frequency_cm-1": 954, "symmetry": "B2 (∥ b)", "relative_intensity": 0, "raman_active": true, "kinetic_energy": "H 73%, C 27%", "motion": "bends C₆H₄N₂S groups"}, {"frequency_cm-1": 992, "symmetry": "A1 (∥ c)", "relative_intensity": 0, "raman_active": true, "kinetic_energy": "H 69%, C 31%", "motion": "bends C₆H₄N₂S groups"}, {"frequency_cm-1": 998, "symmetry": "B1 (∥ a)", "relative_intensity": 0, "raman_active": true, "kinetic_energy": "H 73%, C 27%", "motion": "bends C₆H₄N₂S groups"}, {"frequency_cm-1": 1008, "symmetry": "B2 (∥ b)", "relative_intensity": 0, "raman_active": true, "kinetic_energy": "C 56%, H 43%", "motion": "stretches C–C"}, {"frequency_cm-1": 1020, "symmetry": "A2", "relative_intensity": null, "raman_active": true, "kinetic_energy": "H 79%, C 21%", "motion": "bends C₆H₄N₂S groups"}, {"frequency_cm-1": 1031, "symmetry": "A1 (∥ c)", "relative_intensity": 1, "raman_active": true, "kinetic_energy": "C 50%, H 49%"}, {"frequency_cm-1": 1142, "symmetry": "B1 (∥ a)", "relative_intensity": 0, "raman_active": true, "kinetic_energy": "H 74%, C 24%", "motion": "bends C₆H₄N₂S groups"}, {"frequency_cm-1": 1161, "symmetry": "B2 (∥ b)", "relative_intensity": 3, "raman_active": true, "kinetic_energy": "H 82%", "motion": "bends C₆H₄N₂S groups"}, {"frequency_cm-1": 1164, "symmetry": "A2", "relative_intensity": null, "raman_active": true, "kinetic_energy": "H 66%, C 30%", "motion": "bends C₆H₄N₂S groups"}, {"frequency_cm-1": 1180, "symmetry": "A1 (∥ c)", "relative_intensity": 11, "raman_active": true, "kinetic_energy": "H 83%", "motion": "bends C₆H₄N₂S groups"}, {"frequency_cm-1": 1250, "symmetry": "B1 (∥ a)", "relative_intensity": 46, "raman_active": true, "kinetic_energy": "C 52%, H 36%"}, {"frequency_cm-1": 1268, "symmetry": "A2", "relative_intensity": null, "raman_active": true, "kinetic_energy": "C 46%, H 42%", "motion": "bends C₆H₄N₂S groups"}, {"frequency_cm-1": 1308, "symmetry": "B2 (∥ b)", "relative_intensity": 0, "raman_active": true, "kinetic_energy": "C 58%, N 23%, H 19%", "motion": "stretches C–N"}, {"frequency_cm-1": 1309, "symmetry": "A1 (∥ c)", "relative_intensity": 7, "raman_active": true, "kinetic_energy": "C 57%, N 23%, H 20%", "motion": "stretches C–N"}, {"frequency_cm-1": 1349, "symmetry": "B1 (∥ a)", "relative_intensity": 100, "raman_active": true, "kinetic_energy": "C 45%, H 36%, N 18%"}, {"frequency_cm-1": 1355, "symmetry": "A2", "relative_intensity": null, "raman_active": true, "kinetic_energy": "C 45%, H 37%, N 18%"}, {"frequency_cm-1": 1398, "symmetry": "B2 (∥ b)", "relative_intensity": 0, "raman_active": true, "kinetic_energy": "C 86%", "motion": "stretches C–C antisymmetrically"}, {"frequency_cm-1": 1400, "symmetry": "A1 (∥ c)", "relative_intensity": 0, "raman_active": true, "kinetic_energy": "C 88%", "motion": "stretches C–C antisymmetrically"}, {"frequency_cm-1": 1458, "symmetry": "B2 (∥ b)", "relative_intensity": 3, "raman_active": true, "kinetic_energy": "C 73%, H 26%", "motion": "stretches C–C"}, {"frequency_cm-1": 1468, "symmetry": "A1 (∥ c)", "relative_intensity": 0, "raman_active": true, "kinetic_energy": "C 68%, H 31%", "motion": "stretches C–C"}, {"frequency_cm-1": 1503, "symmetry": "B1 (∥ a)", "relative_intensity": 3, "raman_active": true, "kinetic_energy": "C 71%, H 25%"}, {"frequency_cm-1": 1504, "symmetry": "A2", "relative_intensity": null, "raman_active": true, "kinetic_energy": "C 70%, H 26%"}, {"frequency_cm-1": 1565, "symmetry": "B2 (∥ b)", "relative_intensity": 3, "raman_active": true, "kinetic_energy": "C 88%", "motion": "stretches C–C"}, {"frequency_cm-1": 1566, "symmetry": "A1 (∥ c)", "relative_intensity": 37, "raman_active": true, "kinetic_energy": "C 87%", "motion": "stretches C–C"}, {"frequency_cm-1": 1622, "symmetry": "B1 (∥ a)", "relative_intensity": 14, "raman_active": true, "kinetic_energy": "C 90%", "motion": "stretches C–C"}, {"frequency_cm-1": 1626, "symmetry": "A2", "relative_intensity": null, "raman_active": true, "kinetic_energy": "C 89%", "motion": "stretches C–C"}, {"frequency_cm-1": 3170, "symmetry": "B1 (∥ a)", "relative_intensity": 0, "raman_active": true, "kinetic_energy": "H 92%", "motion": "stretches C–H"}, {"frequency_cm-1": 3171, "symmetry": "A2", "relative_intensity": null, "raman_active": true, "kinetic_energy": "H 92%", "motion": "stretches C–H"}, {"frequency_cm-1": 3177, "symmetry": "B2 (∥ b)", "relative_intensity": 3, "raman_active": true, "kinetic_energy": "H 92%", "motion": "stretches C–H"}, {"frequency_cm-1": 3178, "symmetry": "A1 (∥ c)", "relative_intensity": 12, "raman_active": true, "kinetic_energy": "H 92%", "motion": "stretches C–H"}, {"frequency_cm-1": 3193, "symmetry": "B1 (∥ a)", "relative_intensity": 1, "raman_active": true, "kinetic_energy": "H 91%", "motion": "stretches C–H"}, {"frequency_cm-1": 3195, "symmetry": "B2 (∥ b)", "relative_intensity": 0, "raman_active": true, "kinetic_energy": "H 91%", "motion": "stretches C–H"}, {"frequency_cm-1": 3202, "symmetry": "A2", "relative_intensity": null, "raman_active": true, "kinetic_energy": "H 92%", "motion": "stretches C–H"}, {"frequency_cm-1": 3203, "symmetry": "A1 (∥ c)", "relative_intensity": 0, "raman_active": true, "kinetic_energy": "H 92%", "motion": "stretches C–H"}]}, "structure": {"cell": {"a": 12.108, "b": 3.728, "c": 15.456}, "sites": [["Cu", "4a", 0, 0, 0], ["C", "8c", 0.1323, 0.2376, 0.3085], ["C", "8c", 0.191, 0.1227, 0.8794], ["C", "8c", 0.1914, 0.0973, 0.2408], ["N", "8c", 0.1474, 0.5238, 0.4518], ["H", "8c", 0.043, 0.2559, 0.8082], ["H", "8c", 0.1472, -0.0135, 0.186], ["S", "4b", 0.25, 0.6522, 0.5137], ["Cl", "4a", 0, 0, 0.5948]], "relaxed_in": "r²SCAN+rVV10", "starting_structure": "a measured one from the Crystallography Open Database"}, "ground_state": {"method": "r²SCAN+rVV10", "program": "dft", "energy_above_hull_meV_per_atom": 294, "magnetic_order": "none"}, "notes_on_the_results": {"notes": ["The second strongest line, at 747 cm⁻¹, is 88% as strong as the strongest, so a small error could make them change places.", "The Born charges, as means over directions and each element's atoms, are 0.24 for Cu, −0.06 for C, 0.03 for N, 0.14 for H, 0.68 for S and −1.20 for Cl. A line's dipole needn't follow from the mean Born charges, since their principal values run from −1.46 to 1.40 for Cu, from −0.79 to 0.37 for C, from −0.50 to 0.97 for N, from 0.38 to 1.25 for S and from −1.49 to −0.86 for Cl.", "The lowest vibration at Γ, at 32 cm⁻¹, is too near zero to tell whether the crystal would distort.", "The remaining notes are on the crystal's structure and ground state.", "Its volume ends 6% smaller than in the measured structure from which it began. The calculation leaves out thermal and zero-point expansion."]}, "run_times": {"this_property": ["r²SCAN+rVV10 finite-difference Γ-point phonons with their ground state, 2 runs (30 atoms): 6.2 min (81 k-points) and 21 min (324 k-points) on 16 vCPUs (AMD EPYC).", "r²SCAN DFPT permittivity and Born charges with their ground state (30 atoms, 81 k-points, further k-points of its own for the field's response): 29 s on 16 vCPUs (AMD EPYC).", "Together these used 7.5 vCPU-hours."]}}